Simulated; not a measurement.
{"material": "amorphous SiO₂/largely crystalline HfO₂ with an oxide layer of 50% Ba and 50% Nb", "family": "dipole layers between amorphous silica and largely crystalline hafnia", "design": {"dopant": "Ba", "codopant": "Nb", "share": 50}, "added_cations_1e14_per_cm2": {"Ba": 3.63, "Nb": 3.63}, "method": "Learned potentials made this structure. NEP89 quenched the two films, and PET-MAD relaxed them, and then, with every mass set to 25 u, melted the middle of the stack at 5000 K, held it at 3200 K for 4.5 ps, cooled it to 1400 K in 9 ps and then to 100 K, and relaxed it. r²SCAN at 500 eV (PAW, Γ point, dipole correction) then relaxed it for up to 12 steps, towards 0.12 eV/Å. Atoms tagged 0 stayed where the potentials put them, and those tagged 2 moved as one body. The undoped stacks' and crystalline oxides' values were calculated beforehand in the DFT code, with the same PAW files. A threshold shift is the vacuum step of a blank, which is the same stack with a layer of HfO₂, less this stack's.", "check_against_measurements": "This method missed its check: for six elements, differences between mean shifts were 0.32 V off, where 0.25 was allowed and predicting no change gives 0.44. That supports a large change's direction, and not its size. The other quantities are unchecked. No measured shift was compared for Ba. No measured shift was compared for Nb.", "limits": "There is no silicon channel, gate metal or fixed charge, and the layer was put at the interface by hand. The potentials have no explicit long-range electrostatics. PET-MAD's energies favour large dipoles more than r²SCAN's do, so it probably exaggerates differences between layers. The slab's free faces can set its gap. The melt's height is fixed by an assumed volume for each oxide, which the added thickness mostly repeats.", "note": "This is one small glass. Its step scatters from glass to glass by 0.6 to 1.2 V, depending on the layer, so only the mean of many is a prediction. A state's shares are as the DFT code divides it among the atoms, and another division would give other shares.", "zero_of_the_shifts": "The blank only adds HfO₂ to HfO₂, which should shift nothing, yet its vacuum step lies 0.26 ± 0.05 V from that of the stack with no layer, for an unknown cause. So the zero of these shifts is unsure by about that much, and those from the blank were mostly more negative than the measured ones.", "threshold_shift_of_all_cells_V": {"mean": -0.804, "standard_error": 0.074, "cells": 128, "mean_from_the_stack_with_no_layer": -0.539}, "r2SCAN": {"vacuum_step_hafnia_less_silica_eV": -0.112, "slab_gap_eV": 3.161, "highest_filled_state_shares": {"O": 0.95, "Si": 0.0, "Hf": 0.05, "Ba": 0.0, "Nb": 0.0}, "lowest_empty_state_shares": {"O": 0.36, "Si": 0.01, "Hf": 0.02, "Ba": 0.01, "Nb": 0.61}, "threshold_shift_V": -1.528, "largest_force_left_eV_per_angstrom": 0.437, "dopants": {"Ba": {"effective_coordination_number": 5.67, "oxygen_bond_angstrom": 2.698, "share_of_its_oxygens_on_Si": 0.33, "share_of_its_oxygens_on_Hf": 0.43}, "Nb": {"effective_coordination_number": 3.81, "oxygen_bond_angstrom": 1.852, "share_of_its_oxygens_on_Si": 0.2, "share_of_its_oxygens_on_Hf": 0.4}}, "Si_O_Si_bridges": 44, "oxygens_on_one_Si": 8, "O_O_bonds": 0}, "HSE06_on_that_structure": {"vacuum_step_hafnia_less_silica_eV": -0.143, "slab_gap_eV": 4.236}, "structure_from_the_learned_potentials": {"cell_angstrom": [10.5, 10.5, 30.0], "elements": "O O Si O Si O Si O O O O Si O Si O O Si O O O O O O Si O O O O Si O O O Si Si Si O O Si O O Si O Si O O Si Si O O Si O Si Si O Si Si O O O O O O O O O O O Si O O Si Si O O Hf Hf O O O Hf Hf O O O O Hf Hf O Hf O Hf Hf O O O O O O O Hf Hf O O O O O O O O O Hf Hf O O O Hf Hf O O Hf O Hf O O O O Hf O Hf Hf O Hf Hf O O O O O Hf O Hf O O O Ba O Nb O Ba O O O Nb O Ba Ba Nb O O O Nb O O O O O", "tags": "0000110011101101010100000011000010000101101100111010111101000110010010101112212211121221222121112122111121111221121212222122211122211222121212211111111111111111111111", "positions_angstrom": [[2.664, 7.051, 7.61], [5.564, 3.476, 8.081], [6.219, 0.589, 7.111], [2.446, 10.055, 9.021], [3.21, 6.671, 12.48], [8.985, 1.615, 10.46], [6.163, 3.412, 6.581], [1.375, 8.033, 5.577], [3.234, 8.34, 12.146], [6.692, 6.513, 10.228], [8.047, 9.948, 10.238], [8.824, 4.387, 7.399], [4.842, 6.322, 12.177], [4.958, 1.79, 11.298], [7.292, 1.156, 8.223], [0.013, 5.38, 10.928], [5.41, 6.345, 6.087], [4.144, 7.223, 9.864], [6.736, 7.254, 5.778], [0.229, 10.115, 10.307], [0.376, 8.959, 7.828], [8.032, 5.595, 8.079], [9.531, 3.603, 8.639], [0.558, 3.048, 8.661], [3.46, 4.846, 8.66], [6.916, 9.828, 6.377], [9.963, 1.4, 18.773], [6.376, 1.535, 10.6], [0.179, 8.973, 6.23], [4.008, 6.889, 5.393], [3.392, 2.081, 8.681], [5.607, 4.732, 5.763], [1.249, 4.42, 11.333], [7.649, 8.38, 6.569], [3.836, 6.4, 8.537], [9.908, 4.815, 6.258], [5.872, 1.86, 6.114], [9.384, 0.072, 11.074], [5.21, 6.528, 7.686], [1.155, 7.745, 10.002], [0.208, 3.495, 14.144], [7.77, 8.082, 8.179], [5.387, 7.209, 10.902], [9.097, 7.235, 10.214], [9.162, 8.438, 5.931], [3.307, 0.58, 8.059], [7.935, 6.835, 9.168], [4.083, 0.407, 11.326], [0.993, 3.633, 12.718], [0.934, 4.253, 6.153], [2.481, 5.51, 11.534], [4.21, 3.451, 8.945], [7.629, 0.956, 9.783], [7.598, 0.021, 20.793], [1.069, 9.212, 9.275], [4.387, 9.511, 12.181], [0.987, 2.714, 5.531], [4.477, 3.191, 10.568], [1.383, 4.032, 7.682], [1.86, 5.415, 5.519], [4.829, 0.07, 7.807], [1.264, 3.286, 10.132], [9.275, 10.334, 12.614], [2.594, 0.757, 6.604], [7.766, 3.491, 6.599], [5.311, 2.201, 12.827], [0.278, 0.039, 5.724], [2.464, 6.873, 5.99], [5.67, 8.714, 11.447], [0.528, 1.597, 7.913], [0.039, 7.02, 10.968], [1.073, 1.298, 6.383], [5.053, 5.204, 19.086], [2.347, 5.643, 18.551], [9.046, 5.133, 20.442], [2.451, 8.716, 24.186], [0.981, 8.719, 22.793], [2.054, 8.658, 18.859], [8.952, 8.728, 22.585], [2.453, 1.714, 24.186], [8.659, 8.67, 20.457], [10.064, 5.487, 18.808], [1.474, 7.027, 16.324], [1.306, 10.468, 24.607], [9.119, 3.433, 14.057], [2.452, 5.212, 24.184], [10.369, 3.466, 23.07], [2.428, 3.499, 20.342], [7.706, 5.218, 24.17], [3.75, 6.965, 24.556], [5.115, 6.967, 23.08], [3.447, 1.863, 20.553], [3.749, 10.466, 24.561], [6.83, 4.13, 17.413], [1.448, 0.27, 17.245], [5.884, 6.899, 17.091], [8.952, 1.717, 22.588], [3.795, 0.946, 15.648], [0.984, 5.215, 22.787], [5.113, 10.467, 23.083], [3.434, 5.216, 20.382], [7.658, 3.629, 20.242], [4.813, 10.442, 20.986], [5.782, 3.044, 15.264], [3.698, 8.721, 22.6], [4.719, 1.697, 18.964], [10.115, 6.995, 20.952], [4.93, 3.419, 20.96], [7.254, 1.607, 18.808], [6.228, 8.718, 22.787], [5.116, 3.466, 23.08], [2.099, 5.151, 16.587], [10.042, 3.398, 20.982], [6.23, 1.715, 22.794], [2.216, 3.045, 17.024], [10.371, 6.967, 23.069], [3.387, 8.751, 20.453], [9.003, 6.97, 24.538], [6.56, 10.465, 24.605], [7.705, 8.718, 24.172], [8.956, 5.219, 22.585], [5.99, 7.155, 19.135], [1.305, 3.467, 24.607], [9.001, 10.47, 24.548], [3.702, 1.714, 22.6], [2.303, 0.188, 20.342], [0.688, 10.32, 19.146], [2.288, 6.933, 20.73], [7.707, 1.716, 24.176], [10.367, 10.47, 23.073], [3.75, 3.462, 24.556], [6.115, 0.013, 19.438], [8.832, 1.752, 20.384], [6.23, 5.218, 22.786], [6.56, 3.47, 24.601], [1.308, 6.964, 24.601], [4.822, 7.126, 20.85], [9.0, 3.468, 24.541], [0.862, 6.977, 19.227], [3.702, 5.213, 22.6], [6.026, 3.341, 19.159], [0.984, 1.718, 22.791], [6.562, 6.969, 24.6], [10.104, 10.423, 20.923], [3.501, 8.644, 16.414], [3.972, 5.157, 16.004], [2.034, 1.529, 16.087], [4.913, 9.989, 13.63], [7.208, 4.197, 12.657], [0.731, 4.589, 15.211], [6.666, 5.691, 14.646], [6.888, 0.55, 15.256], [5.404, 1.377, 14.638], [7.212, 8.854, 18.968], [7.716, 8.864, 13.789], [8.545, 2.282, 16.484], [0.803, 7.703, 14.483], [1.564, 9.3, 14.722], [10.015, 8.657, 18.96], [4.723, 8.877, 18.893], [5.848, 5.235, 16.176], [9.602, 7.812, 15.016], [7.634, 6.726, 20.238], [2.614, 6.61, 13.951], [0.207, 7.47, 12.5], [0.72, 2.036, 14.83]]}, "structure_after_r2SCAN": {"cell_angstrom": [10.5, 10.5, 30.0], "elements": "O O Si O Si O Si O O O O Si O Si O O Si O O O O O O Si O O O O Si O O O Si Si Si O O Si O O Si O Si O O Si Si O O Si O Si Si O Si Si O O O O O O O O O O O Si O O Si Si O O Hf Hf O O O Hf Hf O O O O Hf Hf O Hf O Hf Hf O O O O O O O Hf Hf O O O O O O O O O Hf Hf O O O Hf Hf O O Hf O Hf O O O O Hf O Hf Hf O Hf Hf O O O O O Hf O Hf O O O Ba O Nb O Ba O O O Nb O Ba Ba Nb O O O Nb O O O O O", "tags": "0000110011101101010100000011000010000101101100111010111101000110010010101112212211121221222121112122111121111221121212222122211122211222121212211111111111111111111111", "positions_angstrom": [[2.664, 7.051, 7.61], [5.564, 3.476, 8.081], [6.219, 0.589, 7.111], [2.446, 10.055, 9.021], [3.248, 6.688, 12.53], [8.64, 1.628, 10.616], [6.163, 3.412, 6.581], [1.375, 8.033, 5.577], [3.177, 8.331, 12.192], [6.629, 6.559, 10.187], [8.046, 9.871, 10.197], [8.824, 4.387, 7.399], [4.871, 6.402, 12.186], [4.839, 1.701, 11.217], [7.292, 1.156, 8.223], [0.107, 5.426, 10.876], [5.41, 6.345, 6.087], [4.083, 7.228, 9.861], [6.736, 7.254, 5.778], [0.147, 10.33, 10.225], [0.376, 8.959, 7.828], [8.032, 5.595, 8.079], [9.531, 3.603, 8.639], [0.558, 3.048, 8.661], [3.46, 4.846, 8.66], [6.916, 9.828, 6.377], [10.171, 1.541, 18.327], [5.972, 1.087, 10.288], [0.179, 8.973, 6.23], [4.008, 6.889, 5.393], [3.392, 2.081, 8.681], [5.607, 4.732, 5.763], [1.335, 4.461, 11.273], [7.649, 8.38, 6.569], [3.836, 6.4, 8.537], [9.908, 4.815, 6.258], [5.872, 1.86, 6.114], [9.285, 0.097, 11.09], [5.21, 6.528, 7.686], [1.058, 7.902, 10.107], [0.288, 3.632, 13.986], [7.77, 8.082, 8.179], [5.342, 7.271, 10.873], [9.043, 7.178, 10.253], [9.162, 8.438, 5.931], [3.307, 0.58, 8.059], [7.907, 6.836, 9.167], [3.813, 0.447, 11.47], [1.165, 3.614, 12.616], [0.934, 4.253, 6.153], [2.539, 5.559, 11.546], [4.21, 3.451, 8.945], [7.459, 0.827, 9.782], [7.807, 0.173, 20.335], [1.005, 9.322, 9.294], [4.3, 9.532, 12.189], [0.987, 2.714, 5.531], [4.481, 3.183, 10.561], [1.383, 4.032, 7.682], [1.86, 5.415, 5.519], [4.829, 0.07, 7.807], [1.295, 3.299, 10.098], [9.214, 10.27, 12.608], [2.594, 0.757, 6.604], [7.766, 3.491, 6.599], [5.565, 2.096, 12.6], [0.278, 0.039, 5.724], [2.464, 6.873, 5.99], [5.55, 8.807, 11.33], [0.528, 1.597, 7.913], [-0.011, 7.053, 11.013], [1.073, 1.298, 6.383], [5.307, 5.381, 18.583], [2.692, 5.874, 17.983], [9.291, 5.308, 19.968], [2.638, 8.886, 23.71], [1.167, 8.889, 22.317], [2.276, 8.866, 18.418], [9.138, 8.897, 22.109], [2.64, 1.884, 23.71], [8.887, 8.807, 19.974], [10.311, 5.623, 18.328], [1.452, 7.245, 16.226], [1.492, 10.637, 24.131], [9.22, 3.552, 13.801], [2.639, 5.382, 23.708], [10.556, 3.635, 22.594], [2.648, 3.67, 19.805], [7.892, 5.387, 23.694], [3.937, 7.134, 24.08], [5.302, 7.136, 22.604], [3.654, 2.031, 20.073], [3.936, 10.635, 24.085], [7.137, 4.304, 16.994], [1.886, 0.561, 17.036], [6.135, 7.123, 16.604], [9.139, 1.886, 22.112], [3.944, 1.284, 15.285], [1.17, 5.384, 22.311], [5.3, 10.636, 22.607], [3.652, 5.384, 19.867], [7.874, 3.814, 19.784], [5.021, 10.61, 20.513], [6.284, 3.057, 14.865], [3.884, 8.89, 22.124], [4.933, 1.86, 18.483], [10.328, 7.17, 20.455], [5.13, 3.593, 20.476], [7.465, 1.78, 18.386], [6.414, 8.887, 22.311], [5.303, 3.635, 22.604], [2.4, 5.435, 16.015], [10.253, 3.558, 20.504], [6.416, 1.884, 22.318], [2.426, 3.42, 16.664], [10.557, 7.136, 22.593], [3.59, 8.909, 20.003], [9.189, 7.139, 24.062], [6.746, 10.634, 24.129], [7.891, 8.887, 23.696], [9.142, 5.388, 22.109], [6.21, 7.325, 18.685], [1.492, 3.636, 24.131], [9.187, 10.639, 24.072], [3.888, 1.883, 22.124], [2.51, 0.348, 19.962], [0.897, 10.475, 18.768], [2.492, 7.07, 20.194], [7.894, 1.885, 23.7], [10.554, 10.639, 22.597], [3.936, 3.632, 24.08], [6.339, 0.167, 18.991], [9.03, 1.933, 19.931], [6.416, 5.387, 22.31], [6.747, 3.64, 24.125], [1.494, 7.133, 24.125], [5.037, 7.282, 20.381], [9.187, 3.638, 24.065], [1.092, 7.128, 18.624], [3.888, 5.382, 22.124], [6.25, 3.514, 18.709], [1.17, 1.887, 22.315], [6.748, 7.138, 24.124], [10.297, 10.581, 20.477], [3.671, 8.972, 16.117], [4.343, 5.131, 15.547], [2.222, 1.859, 15.846], [4.962, 9.916, 13.602], [7.34, 4.161, 12.381], [0.804, 4.815, 14.946], [6.99, 5.862, 14.235], [6.954, 0.412, 15.193], [5.652, 1.416, 14.445], [7.434, 9.013, 18.504], [7.606, 8.664, 13.762], [8.735, 2.203, 16.126], [0.723, 7.947, 14.49], [1.662, 9.457, 14.497], [10.23, 8.833, 18.472], [4.939, 9.035, 18.445], [6.17, 5.422, 15.795], [9.633, 8.378, 15.144], [7.853, 6.874, 19.745], [2.706, 6.61, 14.036], [0.061, 7.433, 12.575], [0.736, 2.194, 14.732]]}, "run_times": ["melt and quench of 2 cells with the learned potential PET-MAD, 64 runs (166 atoms): 2,887 to 5,037 s each on 4 vCPUs (AMD EPYC, Intel Xeon).", "r²SCAN relaxation, 128 runs (166 atoms): 111 to 1,310 s each on 16 vCPUs (AMD EPYC, Intel Xeon).", "HSE06 single point, 4 runs (166 atoms): 377 to 458 s each on 16 vCPUs (AMD EPYC)."]}